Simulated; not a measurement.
{"formula": "PaGeO4Cl", "space_group": "C2/m", "property": "effective masses", "method": {"name": "r²SCAN without spin–orbit coupling or phonons, as the bare bands' conductivity masses, averaged over each edge's carriers at 300 K", "program": "The DFT code and BoltzTraP2 26.3.1"}, "notes": ["A carrier's mass is the harmonic mean over directions.", "The distance to the next band is the least at one k-point, among the states within 0.1 eV of the edge.", "A density-of-states mass gives the effective density of states at 300 K, and can lie under the conductivity mass where a band isn't parabolic.", "Values are capped at 50 mₑ. A heavier mass is only rough, and the interpolation's noise can make it far too light.", "In reality an actinide's 5f bands are much changed by spin–orbit coupling and by correlation, which are left out, so the figures for any edge that is made of them are only a rough guide.", "Coordinates of k are in the reciprocal axes of the conventional cell.", "The remaining notes are on the crystal's structure and ground state.", "Few compounds of Pa have been made, so a missing competing phase is likelier than usual.", "Where empty 5f levels set the gap, that in r²SCAN can be far narrower than a hybrid functional's, and we haven't tested it against measurement.", "With spin–orbit coupling a gap in r²SCAN is usually too narrow, so it needn't be nearer the real one than the gap without."], "caution": "Some of these results are doubtful; see the notes after them.", "values": {"electron_mass_mₑ": "over 50", "electron_masses_by_direction_mₑ": {"along b": 44, "at 18° from c": 49, "at 18° from the normal to the bc plane": "over 50"}, "electron_density_of_states_mass_mₑ": 30, "effective_density_of_conduction_states_at_300_K_per_cm3": 4.2e+21, "conduction_bottom_at": "near k = (0, 0.44, 0)", "distance_to_the_next_conduction_band_eV": 0.0, "hole_mass_mₑ": 1.9, "hole_masses_by_direction_mₑ": {"along c": 0.65, "normal to the bc plane": 46, "along b": "over 50"}, "hole_density_of_states_mass_mₑ": 9.4, "effective_density_of_valence_states_at_300_K_per_cm3": 7.2e+20, "valence_top_at": "zone-boundary point k = (0.5, 0.5, 0)", "distance_to_the_next_valence_band_eV": 0.08}, "structure": {"cell": {"a": 10.09, "b": 6.918, "c": 6.774, "beta": 107.01}, "sites": [["Pa", "4i", 0.2416, 0, 0.142], ["Ge", "4i", 0.3627, 0, 0.7276], ["O", "4i", 0.287, 0, 0.4635], ["O", "4i", 0.4584, 0, 0.2117], ["O", "8j", 0.1993, 0.3098, 0.1485], ["Cl", "4i", 0.0152, 0, 0.7715]], "relaxed_in": "r²SCAN", "starting_structure": "a calculated one from the Alexandria database"}, "ground_state": {"method": "r²SCAN", "program": "dft", "energy_above_hull_meV_per_atom": 40, "magnetic_order": "none"}, "notes_on_the_results": {"notes": ["The conduction band comes within 0.02 eV of its bottom at the zone-boundary point k = (0.5, 0.5, 0) too.", "Electrons, whose edge lies at a point near k = (0, 0.44, 0): 44.3 mₑ along b, 48.9 at 18° from c and 110 at 18° from the normal to the bc plane, with a harmonic mean of 57. Their band comes within 0.02 eV of that edge at the zone-boundary point k = (0.5, 0.5, 0), where the gap counts as direct. Their density-of-states mass, with all bands and valleys, is 30.4 mₑ. At the edge's own wavevector, the next band lies 0.10 eV higher. Among the states within 0.1 eV of the edge, that vertical distance falls to zero.", "Holes, whose edge lies at the zone-boundary point k = (0.5, 0.5, 0): 0.65 mₑ along c, 45.9 normal to the bc plane and 160 along b, with a harmonic mean of 1.90. Their density-of-states mass, with all bands and valleys, is 9.40 mₑ. At the edge's own wavevector, the next band lies 0.42 eV lower. Among the states within 0.1 eV of the edge, that vertical distance falls to about 0.08 eV.", "HSE06 puts the conduction bottom at Γ, so the electrons' masses may differ from these.", "HSE06 puts the valence top at Γ, so the holes' masses may differ from these."], "on_the_method": {"known_error": "We have no test on bands as narrow as its electrons', whose masses depend strongly on the functional, and whose real carriers often hop as small polarons."}}, "run_times": {"this_property": ["r²SCAN single point with band energies, 5 runs (14 atoms, 48 k-points): from 9 s (bands at 72 k-points) to 17 s (bands at 320 k-points) on 16 vCPUs (Intel Xeon), summing to 67 s.", "r²SCAN single point with band energies (14 atoms, 48 k-points, bands at 1 k-point): 13 s on 4 vCPUs (Intel Xeon).", "BoltzTraP2, band interpolation and Boltzmann transport (14 atoms, 12 bands, 595 irreducible k-points): 9 s on 4 vCPUs (AMD EPYC).", "Together these used 19 vCPU-minutes."]}}